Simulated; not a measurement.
{"material": "P4/mmm MnGa(110) on P4/nmm LaOF(101)", "family": "metals on semiconductors and insulators", "design": {"substrate": "LaOF", "film": "MnGa", "fit": 1}, "method": "One abrupt interface between two stoichiometric slabs in vacuum, at 0 K, with the film strained to the substrate. Indices are on the axes of each space group's standard setting. Each crystal was relaxed beforehand in r²SCAN+rVV10 in VASP. The learned potential PET-MAD ranked its faces and endings, and with D3 chose the arrangement, and but for magnetic metals and some other magnets set the film's thinning and inner displacements and each slab's far face, which DFT holds as they are. r²SCAN+rVV10 in our DFT code (PAW, 480 eV, dipole correction) relaxed up to 6 Å on each side of the interface, and the same atoms of each slab alone, for up to three pairs of endings. The values are those of the pair with the highest work of separation less the cost of its two cuts, which is the potential's less what the bare slabs gain in DFT. Band edges are those of the unstrained bulk crystals in HSE06, plus any spin–orbit shift from r²SCAN in VASP, lined up by the atoms' potentials in each slab's middle, and followed to the interface along any field there.", "check_against_measurements": {"summary": "The barriers were compared with published measurements on 249 pairs, whatever face was measured and with a pair's two barriers related by its measured gap, and were 0.45 eV off for electrons and 0.53 for holes (root mean square), with the largest misses on wide gaps. Their differences between two substrates under one metal beat predicting none, though for electrons only narrowly without the gaps of over 5 eV, but those between two metals on one substrate didn't: they were 0.44 eV off against 0.38, though 70% of those measured at 0.2 eV or more had the right sign. The works were compared with those of 62 pairs, mostly from liquid drops on ceramics or glass and then raised by 28% (the median by which the solid metals' calculated surface energies exceed their liquids' measured surface tensions), and were 0.76 J/m² too high on average, most of all on nitrides, SiC and diamond, and their differences were worse than predicting none (1.04 against 0.54 J/m²). The dipole is unchecked. Where two metals' barriers were calculated to differ by 0.65 eV or more, the measured difference was typically a third of that, so a ranking of metals is the calculation's, and may not hold in real contacts. The 25 electron barriers that were calculated at 0.6 eV or less, with 1.5 eV or more for holes, were 0.5 eV too low on average. About a fifth of the library was added after this comparison: most of its magnets, ordered alloys and semimetals, every crystal of over 24 atoms, and those with Pr, Nd or a noble gas. Eleven electron barriers with those metals, seven of them Cr's, were then 0.77 eV off, or 0.43 without Cr on BN, which was 2.2 eV too low. Three more were stopped unfinished.", "properties": {"electron barrier": {"bar": "missed, with an error in a change of substrate of 0.63 eV, against a bar of 0.40 and 1.31 for predicting no change", "least_change_taken_as_resolved": "0.65 eV"}, "hole barrier": {"bar": "missed, with an error in a change of substrate of 0.80 eV, against a bar of 0.40 and 1.71 for predicting no change", "least_change_taken_as_resolved": "0.8 eV"}}, "failed": {"a barrier's change between two metals on one substrate": "an error of 0.44 eV, against a bar of 0.40 and 0.38 for predicting no change", "work of separation": "an error in a change of 1.04 J/m², against a bar of 0.45 and 0.54 for predicting no change"}}, "warnings": ["r²SCAN often makes a magnetic metal's moments too large, as it may MnGa's.", "Nothing tests how far the two crystals would react in time, or whether this interface could be grown. Other faces, endings or oxygen contents can give very different values."], "caution": "Some of these results are doubtful; see the notes after them.", "substrate": {"formula": "LaOF", "space_group": "P4/nmm", "lattice_lengths_A": [4.059, 4.059, 5.797], "face": "(101)", "cells_in_the_ending": 1, "outer_planes_before_relaxing": "OF, La₂ at 0.8 Å, OF at 1.7 Å", "on_the_relaxed_bare_face": "each element's outermost atom lies at a depth of 0.0 Å for O, 0.0 Å for F and 0.7 Å for La", "hse06_gap_eV": 6.39, "r2scan_rvv10_gap_without_spin_orbit_coupling_eV": 5.02, "spin_orbit_coupling_included": true, "bare_ionisation_energy_eV": 6.68, "bare_electron_affinity_eV": 0.29}, "film": {"formula": "MnGa", "space_group": "P4/mmm", "lattice_lengths_A": [2.766, 2.766, 3.642], "face": "(110)", "cells_in_the_ending": 1, "outer_planes_before_relaxing": "Mn₂Ga₂, Mn₂Ga₂ at 2.0 Å", "on_the_relaxed_bare_face": "each element's outermost atom lies at a depth of 0.0 Å for Mn and 0.0 Å for Ga", "note": "The lattice lengths are the unstrained crystal's, and the bare levels the strained film's.", "bare_work_function_eV": 4.51}, "fit": "1 cell of MnGa(110) on 1 of LaOF(101), with [1-10] along [010], in 28.7 Å² and 60 atoms; the film is strained by +3.8% and −2.8% in the plane and −0.5% along its normal", "values": {"electron_barrier_eV": 3.02, "hole_barrier_eV": 3.38, "work_of_separation_J_per_m2": 1.1, "shortest_distance_across_A": 1.92, "interface_dipole_eV": 1.2}, "standard_errors": {}, "definitions": {"electron_barrier_eV": "The substrate's conduction edge less the Fermi level.", "hole_barrier_eV": "The Fermi level less the substrate's valence edge.", "work_of_separation_J_per_m2": "The energy to part the interface into two relaxed slabs, with the film still strained.", "shortest_distance_across_A": "The shortest distance between an atom of the substrate and one of the film.", "interface_dipole_eV": "How far joining raises the film's levels against the substrate's, from where a common vacuum level puts them."}, "search": ["the learned potential PET-MAD, with D3's dispersion, relaxed 32 placings, and has a work of separation of 1.52 J/m² for this one", "LaOF ends, before relaxing and in one cell of its face, in OF, La₂ at 0.8 Å, OF at 1.7 Å", "MnGa ends, before relaxing and in one cell of its face, in Mn₂Ga₂, Mn₂Ga₂ at 2.0 Å", "MnGa's (110) is (100) on the fcc-like axes that are often used for it", "the potential has no spin, and was given V in place of Mn", "in the search, magnetic MnGa kept its bulk's structure throughout"], "other_endings": [], "bonding": "shortest distance across 1.92 Å (Mn–O, the film's atom first); contacts within 1.17 times their covalent radii and 0.7 Å of both atoms' shortest: Mn–O 3.5 per nm² at 1.92 Å, Ga–La 3.5 per nm² at 3.28 Å, Mn–La 3.5 per nm² at 3.62 Å", "magnetism": ["bulk MnGa is antiferromagnetic, with 3.4 µB on Mn, which came lowest from 6 collinear starts in VASP's r²SCAN before it was relaxed, by 32 meV for each magnetic atom; longer and non-collinear orders weren't tried, and the real crystal's may differ", "in our DFT code's spheres, which differ from VASP's, its magnetic atoms nearest the interface have 3.4 to 3.9 µB on Mn, against 4.0 µB on Mn at the bare face; inside the slab they have 3.4 µB on Mn", "MnGa's cells are counted as magnetic ones, and its slab's moments needn't cancel", "with spins started as in the bulk, the joined cell has −0.1 µB, and its parts 0.0"], "moments_of_the_structures_atoms_bohr_magnetons": [-0.0, -0.0, 0.0, 0.0, 0.0, -0.0, -0.0, -0.0, -0.0, 0.0, 0.0, -0.0, -0.0, -0.0, -0.0, 0.0, 0.0, 0.0, 0.0, -0.0, 0.0, 0.0, 0.0, -0.0, -0.0, 0.0, -0.0, -0.0, -0.0, 0.0, 0.0, 0.0, -0.0, 0.01, 0.06, -0.01, 3.89, 0.0, -3.89, -0.0, 3.48, 0.0, -3.48, 0.0, 3.36, -0.0, -3.38, -0.0, 3.39, 0.0, -3.41, -0.0, 3.47, -0.0, -3.48, -0.0, 3.38, 0.01, -3.87, 0.01], "structure": {"cell_A": [[4.059, 0.0, 0.0], [0.0, 7.077, 0.0], [0.0, 0.0, 43.2]], "symbols": "O F La La O F O F La La O F O F La La O F O F La La O F O F La La O F O F La La O F Mn Ga Mn Ga Mn Ga Mn Ga Mn Ga Mn Ga Mn Ga Mn Ga Mn Ga Mn Ga Mn Ga Mn Ga", "substrate_atoms": 36, "positions_from_the_learned_potential_A": [[2.03, 1.32, 6.53], [0.0, 4.91, 6.55], [0.0, 0.35, 7.21], [2.03, 3.52, 7.42], [0.0, 2.5, 8.17], [2.03, 6.05, 8.2], [2.03, 3.67, 9.79], [0.0, 0.15, 9.77], [4.06, 2.65, 10.52], [2.03, 5.86, 10.74], [0.0, 4.84, 11.47], [2.03, 1.3, 11.47], [2.03, 6.01, 13.13], [0.0, 2.47, 13.13], [0.0, 4.98, 13.85], [2.03, 1.12, 14.08], [0.0, 0.09, 14.8], [2.03, 3.63, 14.8], [2.03, 1.26, 16.46], [0.0, 4.8, 16.46], [0.0, 0.23, 17.18], [2.03, 3.45, 17.4], [0.0, 2.42, 18.12], [2.03, 5.96, 18.12], [2.03, 3.58, 19.78], [0.0, 0.05, 19.78], [4.06, 2.55, 20.49], [2.03, 5.77, 20.72], [4.06, 4.75, 21.51], [2.03, 1.21, 21.39], [2.03, 6.07, 23.12], [4.06, 2.05, 23.03], [4.06, 4.92, 23.84], [2.03, 1.07, 24.01], [4.05, 7.06, 25.07], [2.03, 3.5, 23.82], [2.02, 7.05, 36.67], [4.05, 5.28, 36.67], [2.02, 3.51, 36.67], [4.05, 1.74, 36.67], [4.05, 7.05, 34.72], [2.02, 5.28, 34.72], [4.05, 3.51, 34.72], [2.02, 1.74, 34.72], [2.02, 7.05, 32.78], [4.05, 5.28, 32.78], [2.02, 3.51, 32.78], [4.05, 1.74, 32.78], [4.05, 7.05, 30.83], [2.02, 5.28, 30.83], [4.05, 3.51, 30.83], [2.02, 1.74, 30.83], [2.02, 7.05, 28.89], [4.05, 5.28, 28.89], [2.02, 3.51, 28.89], [4.05, 1.74, 28.89], [4.05, 7.05, 26.94], [2.02, 5.28, 26.94], [4.05, 3.51, 26.94], [2.02, 1.74, 26.94]], "relaxed_positions_A": [[2.03, 1.32, 6.53], [0.0, 4.91, 6.55], [0.0, 0.35, 7.21], [2.03, 3.52, 7.42], [0.0, 2.5, 8.17], [2.03, 6.05, 8.2], [2.03, 3.67, 9.79], [0.0, 0.15, 9.77], [4.06, 2.65, 10.52], [2.03, 5.86, 10.74], [0.0, 4.84, 11.47], [2.03, 1.3, 11.47], [2.03, 6.01, 13.13], [0.0, 2.47, 13.13], [0.0, 4.98, 13.85], [2.03, 1.12, 14.08], [0.0, 0.09, 14.8], [2.03, 3.63, 14.8], [2.03, 1.26, 16.46], [0.0, 4.8, 16.46], [0.0, 0.23, 17.18], [2.03, 3.45, 17.4], [0.0, 2.42, 18.12], [2.03, 5.96, 18.12], [2.03, 3.58, 19.78], [0.0, 0.05, 19.78], [4.06, 2.55, 20.5], [2.03, 5.78, 20.71], [4.06, 4.75, 21.46], [2.03, 1.21, 21.41], [2.03, 6.03, 23.07], [4.06, 2.21, 23.02], [4.06, 4.9, 23.8], [2.03, 1.06, 23.99], [4.06, 7.1, 24.85], [2.03, 3.5, 24.14], [2.02, 7.03, 36.89], [4.05, 5.26, 36.89], [2.02, 3.49, 36.89], [4.05, 1.72, 36.89], [4.05, 7.03, 34.95], [2.02, 5.26, 34.95], [4.05, 3.49, 34.95], [2.02, 1.72, 34.95], [2.02, 7.03, 33.0], [4.05, 5.26, 33.0], [2.02, 3.49, 33.0], [4.05, 1.72, 33.0], [4.05, 7.03, 31.06], [2.02, 5.27, 31.04], [4.05, 3.49, 31.06], [2.02, 1.71, 31.03], [2.02, 7.0, 29.07], [4.05, 5.31, 29.03], [2.02, 3.52, 29.13], [4.05, 1.67, 29.06], [4.05, 7.04, 26.77], [2.02, 5.22, 27.09], [4.05, 3.48, 27.13], [2.02, 1.75, 27.2]], "largest_force_eV_per_A": 0.079}, "notes_on_the_results": {"known_limit": "Against measurements of liquid metals on crystals with a gap, this method's works of separation did worse than predicting no change. They are those of ideal, clean faces, and can be many times the measured ones, above all on diamond, SiC and nitrides. ", "warnings": ["Real MnGa of this structure is a ferromagnet (arXiv:1309.0298), unlike this order."]}, "run_times": ["structure search with the learned potential PET-MAD and D3 (60 atoms): 93 s on 16 vCPUs (AMD EPYC).", "r²SCAN+rVV10 potentials and edges of a bulk crystal in our DFT code (6 atoms): 4 s on 16 vCPUs (AMD EPYC).", "HSE06 band edges of a bulk crystal in our DFT code (6 atoms): 8 s on 16 vCPUs (AMD EPYC).", "r²SCAN+rVV10 relaxation of a slab in our DFT code, 3 runs (24 to 60 atoms): 40 to 679 s each on 16 vCPUs (Intel Xeon).", "r²SCAN+rVV10 single point of a slab in our DFT code, 3 runs (24 to 60 atoms): 46 to 289 s each on 16 vCPUs (AMD EPYC, Intel Xeon)."]}